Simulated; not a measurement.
{"formula": "La5Sb3Br", "space_group": "P6_3/mcm", "property": "surface energy and work function", "of": {"face": "(1 0 -1 1)", "termination": "half a plane of Br, with La at 0.14 Å beneath it as cut"}, "method": {"name": "r²SCAN+rVV10 on a slab", "program": "dft", "known_error": "In our r²SCAN tests, work functions were 0.2 eV too low on average and up to 0.7 (37 faces of 16 crystals), and five elements' mean surface energies within 21% of measurement; compounds' are untested."}, "notes": ["The slab was started in the crystal's magnetic order, and no other was tried at the face.", "The surface stress is rough: in our test on one face of a metal, it went from 0.8 to 1.9 N/m with the mesh and the thickness.", "The cut leaves half of one plane on each side, and a face that ends in a whole plane can have very different values.", "The cut breaks 15.5 La–Sb (3.29 to 3.53 Å), 7.7 La–La (3.38 to 3.91 Å) and 4.8 La–Br (3.15 Å) bonds per nm², for the two new faces together.", "The slab is bare and stoichiometric. A learned potential (PET-OMat) chose its cut and starting positions, from which r²SCAN+rVV10 relaxed it. A reconstruction may have been missed, and no other thickness was tried.", "The values leave out spin–orbit coupling."], "structure": {"cell": {"a": 9.639, "c": 6.756}, "sites": [["La", "4d", "1/3", "2/3", 0], ["La", "6g", 0.2756, 0, 0.25], ["Sb", "6g", 0.6181, 0, 0.25], ["Br", "2b", 0, 0, 0]], "relaxed_in": "r²SCAN+rVV10", "starting_structure": "a calculated one from the Materials Project", "slab": {"atoms": 72, "thickness_A": 10.5, "surface_cell": {"a": 11.77, "b": 18.01, "gamma": 77.6}}}, "values": {"surface_energy_J_per_m2": 0.98, "work_function_eV": 2.98, "tensile_surface_stress_averaged_over_directions_N_per_m": 0.6, "outer_atoms_move_out_from_slab_middle_A": {"Br": 0.37}}, "ground_state": {"method": "r²SCAN+rVV10", "program": "dft", "energy_above_hull_meV_per_atom": 0, "magnetic_order": "none"}, "notes_on_the_results": {"notes": ["Another cut of this face gives 0.99 J/m², as the mean of its two sides."]}, "run_times": {"this_property": ["The learned potential PET-OMat, first guess at the structure, which DFT may not use (18 atoms): 12 s on 4 vCPUs (Intel Xeon).", "The learned potential PET-OMat, screening and relaxations of candidate slabs, 3 runs (at most 96 atoms): from 52 s (1 face) to 2.5 min (12 faces) on 16 vCPUs, summing to 4.5 min.", "r²SCAN+rVV10 relaxation in a fixed cell, 4 runs (36 atoms, spin-polarised, cell with vacuum): from 4.7 min (16 k-points, 6 steps) to 18 min (24 k-points, 5 steps) on 16 vCPUs (Intel Xeon), summing to 40 min.", "r²SCAN+rVV10 relaxation in a fixed cell, 2 runs (72 atoms, spin-polarised, cell with vacuum): 14 min (12 k-points, 4 steps) and 15 min (8 k-points, 6 steps) on 32 vCPUs (Intel Xeon).", "r²SCAN+rVV10 single point, 16 runs (spin-polarised): from 3.5 min (36 atoms, 36 k-points, cell with vacuum) to 26 min (72 atoms, 24 k-points, cell with vacuum) on 16 vCPUs (Intel Xeon), summing to 3.0 h.", "Together these used 74 vCPU-hours.", "These runs were for 6 cuts of its faces together."]}}